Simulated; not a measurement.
{"formula": "InAlN2", "space_group": "Pmc2_1", "property": "point defect", "of": {"defect": "Pr on In's site"}, "method": {"name": "r²SCAN supercell at one k-point, searched from several starting structures in PBEsol, relaxed in VASP, given its energies by single points in our DFT code, corrected for its size, and set against HSE06's band edges, with the 4f electrons of Pr held in the core, as many as Pr³⁺ has", "program": "VASP 6.6.1 for the supercells' structures, with our DFT code for their energies, our DFT code for the band edges and the permittivity, and pydefect 0.10.1 for the correction", "known_error": "This sort of defect wasn't checked systematically, but donors' levels deeper than 0.1 eV were 0.4 eV from measured ones on average, and anion vacancies' 0.6 eV; any level at which the 4f shell of Pr gains or loses an electron is missing, and so is any charge that needs one, and localised holes were up to 0.8 eV too deep; formation energies were 0.5 eV off for Schottky and Frenkel pairs, nearly all in halides, and a like calculation of neutral oxygen vacancies was 0.8 eV off. All those tests but the oxygen vacancies' had VASP's energies for the supercells, and not our DFT code's. The cells weren't relaxed again in our DFT code, which would usually change the energies only slightly."}, "notes": ["Charges from +2 to −2 were calculated, in a supercell of 64 atoms whose images lie 10.3 Å apart. There, at one mean-value k-point, away from Γ, VASP relaxed 15 defect structures with PBEsol, and then, with r²SCAN, the best at each charge that the defect held. A relaxation stops, often at its first step in the second functional, once it is predicted to gain under 4 meV more in the first or 8 meV in the second, and that gain is counted. One that runs out of steps may have up to 50 meV left. The size correction (after Kumagai and Oba) uses a static permittivity of 9.6 to 11.0 by axis.", "The 4f electrons of Pr are held in the core, so any band edge, level or trapping that they would bring is left out.", "The remaining notes are on the crystal's structure and ground state.", "The gap in r²SCAN is typically 20 to 30% too narrow, by our tests."], "caution": "Some of these results are doubtful; see the notes after them.", "values": {"host_band_gap_eV": 2.5, "stable_charges": [1, 0], "transition_levels": [{"charges": "+1/0", "above_valence_band_eV": 0.15, "below_conduction_band_eV": 2.35}], "formation_energy_with_fermi_level_at_valence_band_top_eV": {"+1": 1.1, "0": 1.25}, "formation_energy_with_fermi_level_in_mid_gap_eV": 1.25, "growth_for_these_energies": {"chemical_potentials_from_elements_at_0_K_eV": {"Pr": -2.8, "In": 0.0}, "in_equilibrium_with": ["the phases into which the crystal would decompose, in its place", "elemental In", "solid AlN from the Materials Project", "solid PrN from the Materials Project"]}, "unpaired_electrons_outside_4f_shells": {"+1": 1, "0": 0}}, "structure": {"cell": {"a": 3.294, "b": 5.771, "c": 5.372}, "sites": [["In", "2a", 0, 0.176, 0], ["Al", "2b", 0.5, 0.3394, 0.4984], ["N", "2a", 0, 0.1893, 0.5937], ["N", "2b", 0.5, 0.3659, 0.1484]], "relaxed_in": "r²SCAN", "starting_structure": "an ordered model of a disordered alloy, made by putting other elements into a structure from the Materials Project or the Crystallography Open Database and relaxing it with the learned potential PET-OMat"}, "ground_state": {"method": "r²SCAN", "program": "our DFT code", "energy_above_hull_meV_per_atom": 39, "magnetic_order": "none"}, "notes_on_the_results": {"notes": ["Aligned by the mean electrostatic potential, HSE06's valence-band top lies 0.58 eV below r²SCAN's, and its conduction-band bottom 0.13 eV above r²SCAN's, whose gap is 1.80 eV with the supercell's settings. Unless it is said below, a deep level stays put while those edges move, so its depth changes by that edge's shift.", "The formation energies and levels are from single points in our DFT code with r²SCAN, at the same k-point, on the structures that VASP relaxed: the perfect cell's and the defect's at charges of +2, +1 and 0, and also as the trapped hole distorts it. The elements' energies are our DFT code's too, as the chemical potentials are. The structures, the spins, the orbitals that decide which states count and the relaxation that follows a capture are VASP's. So are r²SCAN's own gap and band edges above. Our DFT code holds the 4f electrons of Pr in the core too, with an f projector that was set by agreement with VASP.", "At the level (+1/0) the hole is localised on and around one N (one with 2 Al, 1 In and 1 Pr neighbours). Its energy is taken from the orbital that it empties, in the distorted cell with that orbital filled, since r²SCAN would spread it out, and moves with the valence-band top from r²SCAN to HSE06. In our tests holes that spread this far over their neighbours came out 0.2 to 0.3 eV too deep in a cell of the usual size.", "At a charge of 0, it has 4 N at 2.29 to 2.38 Å, where In had 4 N at 2.13 to 2.18 Å. At a charge of +1 the defect has the localised hole. 37% of its orbital is on one N, with 15% on another N and 13% on one Pr nearby. The first N's 2 bonds to Al, of 1.86 Å, lengthen by 0.04 Å, its bond to In, of 2.12 Å, lengthens by 0.06 Å, and its bond to Pr, of 2.29 Å, lengthens by 0.02 Å.", "By these energies the crystal can't form from N₂ at 1000 K and 1 bar (−1.03 eV for N), so, of the growths that its competing phases allow, the one that needs the least of that gas is taken, whether or not it is the best. These energies put the crystal 39 meV per atom above its competing phases of other formulas, so it is taken as level with them, which narrows the chemical potentials' range or fixes them.", "The following capture's numbers are only for information, and aren't settled, since the carrier is loosely trapped, and in GaN such a one's emission came out 0.8 eV too low. At a charge of +1 the defect can capture an electron from the conduction-band bottom, which frees 2.35 eV. The atoms then move, by 2.2 amu^½ Å in mass-weighted distance, and give 0.41 eV to phonons, so the emission peaks at 1.94 eV. Of that relaxation, 0.16 eV is the correction for the cell's size, mostly for the ions' polarisation beyond it. The motion and its forces are only those within the cell. By the forces that set off that motion, the phonons' mean energy is 56 meV, and so the Huang–Rhys factor is 7.4. That makes the band 0.36 eV wide at half its height in the cold, and 0.40 eV at 300 K. The two states' parabolas cross 2.3 eV up, which is the classical barrier to capture without light. Any error in HSE06's gap passes into these energies.", "With the Fermi level at the valence-band top, the formation energy is 3.62 eV at a charge of +2. By these runs that charge is never stable, and in a larger cell the defect may not keep it.", "At a charge of +1 the hole is no deeper than so loose a carrier can come out too deep, so it may not be localised at all. An electron that might trap itself beside it wasn't sought. Only the nearest neighbours are listed, so longer bonds may be left out. HSE06 often makes so wide a gap too narrow, by a few tenths of an eV or, in the widest, by over 2 eV, so levels may lie further from one edge or both than is given, and one just inside the true gap may be missed. The edges' error also passes into the formation energies of charged states, and of those with a shallow or localised carrier.", "The remaining notes are on the crystal's structure and ground state.", "Another structure of this formula, one from the Materials Project in space group Pna2_1, lies 26 meV per atom below the crystal."]}, "run_times": {"this_property": ["Our DFT code, r²SCAN single point, 2 runs: 6 s (8 atoms, 90 k-points) and 44 s (64 atoms, 1 k-point) on 4 vCPUs.", "Our DFT code, r²SCAN single point, 4 runs (64 atoms, 1 k-point): from 10 s (charged cell) to 15 s (spin-polarised, charged cell) on 16 vCPUs (Intel Xeon), summing to 50 s.", "Our DFT code, HSE06 single point with band energies (8 atoms, 108 k-points, bands at 2 k-points): 31 s on 16 vCPUs (AMD EPYC).", "Our DFT code, r²SCAN single point with band energies, 2 runs (8 atoms, 250 k-points): 8 s (bands at 4 k-points) and 28 s (bands at 18 k-points) on 4 vCPUs.", "Our DFT code, r²SCAN DFPT Γ-point phonons, permittivity and Born charges with their ground state (8 atoms, 144 k-points, further k-points of its own for the field's response): 22 s on 16 vCPUs (AMD EPYC).", "pydefect, finite-size charge corrections, 20 runs: 2 to 3 s each on 4 vCPUs (AMD EPYC), summing to 43 s.", "Its runs, timed or not, include those on the perfect crystal, and any on an element, but not those behind its hull of competing phases."]}}